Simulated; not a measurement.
{"formula": "Sr6TiO8", "space_group": "Fm-3m", "property": "Seebeck coefficient against doping and temperature", "of": {"carriers": "holes"}, "method": {"name": "Boltzmann equation at a constant relaxation time, on r²SCAN's bands with spin–orbit coupling", "program": "The DFT code and BoltzTraP2 26.3.1", "known_error": "In our only tests with gaps over 1 eV in r²SCAN, on three oxides and TiCoSb, whose gaps reach 2.2 eV, it fell short of all 14 measured coefficients, typically by a third."}, "notes": ["BoltzTraP2 interpolated the bands from 42 k-points that symmetry leaves distinct, and misses further points near the edges by about 2 meV.", "Each mass is that of one parabolic band with as many holes and the same conductivity or Seebeck coefficient.", "While one sign of carrier conducts, the coefficient depends on how the relaxation time changes with energy, and not on its length. The second set of values has scattering in proportion to the density of states, which in doped crystals missed measurements by more, nearly always falling short, and sometimes had the wrong sign.", "Doping only moves the Fermi level in the static crystal's bands, which is crude at 10²¹ per cm³. Phonon drag and polarons are left out, and whether the crystal can be so doped or so heated isn't calculated.", "The remaining notes are on the crystal's structure and ground state.", "In a wide-gap oxide of Ti, V, Nb, Ta, Mo or W, the gap in r²SCAN is typically 0 to 15% below the measured edge of absorption, by our tests."], "caution": "Some of these results are doubtful; see the notes after them.", "values": {"net_doping_per_cm3": [1e+18, 1e+19, 1e+20, 1e+21], "seebeck_coefficient_microvolt_per_K": {"300 K": [733, 534, 337, 146], "600 K": [804, 605, 407, 212], "900 K": [846, 648, 450, 253]}, "seebeck_coefficient_with_scattering_by_density_of_states_microvolt_per_K": {"300 K": [694, 496, 298, 103], "600 K": [760, 562, 363, 166], "900 K": [808, 609, 411, 215]}, "conductivity_over_relaxation_time_1e18_per_ohm_m_s": {"300 K": [0.018, 0.18, 1.7, 16], "600 K": [0.012, 0.12, 1.2, 11], "900 K": [0.0086, 0.086, 0.85, 8.0]}, "fermi_level_below_the_valence_band_top_eV": {"300 K": [-0.16, -0.1, -0.04, 0.03], "600 K": [-0.38, -0.26, -0.14, -0.02], "900 K": [-0.63, -0.45, -0.27, -0.09]}, "conductivity_mass_in_electron_masses": {"300 K": [1.6, 1.6, 1.6, 1.7], "600 K": [2.3, 2.3, 2.3, 2.5], "900 K": [3.3, 3.3, 3.3, 3.5]}, "seebeck_mass_in_electron_masses": {"300 K": [6.4, 6.4, 6.3, 5.9], "600 K": [5.5, 5.5, 5.5, 5.3], "900 K": [5.1, 5.1, 5.1, 5.0]}, "highest_power_factor_over_relaxation_time_1e10_W_per_m_K2_s": {"300 K": 35, "600 K": 50, "900 K": 51}, "doping_at_that_power_factor_per_cm3": {"300 K": 7e+20, "600 K": 1e+21, "900 K": 1e+21}, "seebeck_coefficient_at_that_power_factor_microvolt_per_K": {"300 K": 170, "600 K": 212, "900 K": 253}, "gap_of_these_bands_eV": 3.73}, "structure": {"cell": {"a": 10.024}, "sites": [["Sr", "24d", 0, 0.25, 0.25], ["Ti", "4a", 0, 0, 0], ["O", "8c", 0.25, 0.25, 0.25], ["O", "24e", 0.203, 0, 0]], "relaxed_in": "r²SCAN", "starting_structure": "a guess, made by putting other elements into a structure that a learned potential had relaxed, and scaling its cell"}, "ground_state": {"method": "r²SCAN", "program": "dft", "energy_above_hull_meV_per_atom": 74, "magnetic_order": "none"}, "notes_on_the_results": {"notes": ["The bands have a gap of 3.73 eV, against a gap of 3.73 eV without spin–orbit coupling.", "Within 0.3 eV of their top, the valence bands have maxima at X (one valley), at X (3 valleys), at Γ (one valley, shared by 2 bands, 0.05 eV lower), at Γ (one valley, 0.08 eV lower) and further off at other points. Valleys with a barrier of under 15 meV between them count as one.", "The highest power factor is sought among the dopings of 10¹⁷ to 10²¹ per cm³ that give the coefficient the carriers' own sign, and leave the Fermi level within 0.5 eV of the gap. At 600 and 900 K it is still rising at one of those limits."]}, "run_times": {"this_property": ["r²SCAN+SOC single point with band energies, 2 runs (15 atoms, 4×4×4 k-mesh): 9 s (bands at 16 k-points) and 23 s (bands at 58 k-points) on 16 vCPUs (AMD EPYC).", "BoltzTraP2, band interpolation and Boltzmann transport (15 atoms, 19 bands, 42 irreducible k-points): 10 s on 4 vCPUs (AMD EPYC).", "BoltzTraP2, band interpolation and search for valleys (15 atoms, 19 bands, 42 irreducible k-points): 2 s on 4 vCPUs (AMD EPYC).", "Together these used 9.3 vCPU-minutes."]}}